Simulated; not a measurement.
{"film": "amorphous Ga–Zn oxide (Ga:Zn = 5:1)", "defect": "a proton", "series": "Protons in whole cells of amorphous In–Ga–Zn oxides, from film to film", "method": "Plane-wave PAW DFT in our DFT code, at the one k-point (¼, ¼, ¼) and at the film's own fixed lattice. r²SCAN found the structures, with the middle of a smooth cutoff at 330 eV in the searches and then at 540 eV. HSE06, DD-PBE0 and HISS are single points at those structures, at 510 eV. DD-PBE0 has 1/ε∞ = 0.309 of exact exchange, by the film's calculated ε∞, and HISS is a double range-separated hybrid. An even number of electrons was relaxed without spin, and then tested for a lower magnetic state in r²SCAN, but not in the hybrids. \"HSE06, relaxed\" has each structure converged again in HSE06. The search alone was at the k-point (½, ½, ½). A site is named by the metals about its O in the perfect film. The proton was relaxed from three starts on every O, and from more on the lower ones, with no anneal of the film. The hydride was relaxed in holes throughout the cell, and again about the lowest. A minimum or a hop wasn't kept if its atoms that move over 0.5 Å are 20 or more, and form a chain across the cell, and so join their own images. A glass can relax for good when it's disturbed. So at low or limiting minima the defect was undone and the film relaxed, and any gain of over 0.05 eV was added back there, and at each minimum that is nearer to that film than to the first. That test can miss a gain, so a low site may still owe some of its depth to one. It can also find a gain that a form hadn't taken, which puts that form too high. At −1, H was also searched throughout the cell as a hydroxyl beside two electrons that metals trap, mostly by drawing two metals together as the O between them made way. That search was at (¼, ¼, ¼), and passed over any form whose undoing left the glass itself lower. Each such form has its own correction for images. It had no hops, so how fast it arises is unknown. The table's energies are r²SCAN single points at 540 eV on the search's structures. An O's lowest minimum may also be one that the search for hops came upon, and the low sites were searched hardest. The cell's lowest were relaxed again at 540 eV. A linear fit of ours, of the hybrids' energies to interatomic distances, then picked any further minima of charge +1 that a hybrid might put under the lowest, and up to three of those were converged too. One was passed over if it lay in another relaxed film, or if its own or a neighbour's undoing showed a gain in r²SCAN, or by that fit one of over half its depth in a hybrid. No value is the fit's. A formation energy has the Fermi level at the same method's conduction edge, with the atoms at rest, counts O from ½O₂ and H from ½H₂, and has Kumagai and Oba's correction for a charge's images, as the mean over the cell's converged structures at that charge. The level is the Fermi level at which the lowest forms that were found at the two charges tie, wherever they lie in the cell. It's counted from that edge, so one in the gap is negative. Lengths, charges and harmonic wavenumbers are r²SCAN's. In, Ga and Zn count as bonded to O within 2.65, 2.35 and 2.5 Å, and to H within 2.45, 2.2 and 2.25. A bond to O is broken or made if it passes that by 0.15 Å on both sides.", "film's_making": "The film is modelled by 8 cubic, periodic and stoichiometric cells of 174 atoms, with no surface and no hydrogen of their own. A learned potential cooled each from a melt, at 10 K/ps from 1,900 to 700 K, at no pressure. r²SCAN relaxed the cells to zero pressure, though a cube keeps a shear stress of about 1 GPa, and aged them: it put a vacancy (neutral, and +2) or a proton at each O, or a hydride beside each metal atom, relaxed, undid that and relaxed again, and kept any form that was over 0.04 eV lower with no O–O or metal–metal bond. A wider search can still find lower ones. A sputtered or ALD film isn't made so, and its structure may differ.", "known_errors": "In six cells of different compositions, r²SCAN's search for the proton went on with more starts at every O and about 70% more hops, which lowered the lowest site in one, by 0.06 eV. An anneal by a learned potential, of 32 ps at up to 900 K, then led to a deeper site in two, by 0.12 and 0.18 eV (9 and 15% of the long-range barrier), or in all six, by up to 0.5, if changes that span the cell count. None of those cells was of lowered density. Some of a site's depth in a hybrid may be a gain of the film's that r²SCAN lacks. The remaining tests were of defects at single sites in such films. Forms in five compositions were relaxed again in cells eight times as large, in r²SCAN at the lower cutoff and with no new search. Some bare vacancies then gave their electrons to the band, and fell by 0.4 to 1.5 eV (30% of r²SCAN's gap or more), so the small cell can hold forms that a film wouldn't. They were all three neutral ones whose filled level lay within 0.3 eV of the conduction edge, three of 13 from there to 0.7, and seven of nine at +1 within 0.6, but none of 13 deeper forms. With electrons kept at the defect, 39 levels moved by 0.05 eV (root mean square; 4% of that gap), and 81 formation energies by 0.06, but 20 others, in which more than five atoms move over 0.5 Å, by 0.18 (15%). At the same structures, 16 r²SCAN levels differed in VASP by 0.04 eV, and 40 formation energies by 0.07 (root mean squares; 3 and 5% of the gap). From each method's conduction edge, 29 levels lay on average 0.57 eV higher in r²SCAN than in the RPA with G₀W₀'s edge, and 0.40 higher in HSE06 (19 and 14% of G₀W₀'s gap). DD-PBE0's and HISS's differed from the RPA's by 2 and 5% of it (root mean squares), though their gaps are 17% wider. Those tests were made before the hydroxyl was searched at −1. With about twice the starts its energy stayed within 0.05 eV at 17 of 24 sites, fell at six, by up to 0.3 eV (about 25% of r²SCAN's gap), and rose at one, by 0.4. A site then also starts from the whole cell's other minima, which lowered about one in eight, by a median of 0.3 eV and up to 1.2. Others may be missed by as much. In cells eight times as large, 20 forms with two electrons trapped beside one H were relaxed again too. Five of the nine whose filled level lay over r²SCAN's conduction edge or within 0.3 eV of it gave them to the band, but none of 11 deeper ones. With their electrons kept, their levels moved by 0.05 eV (root mean square; 3% of r²SCAN's gap). With the hydroxyl, 13 r²SCAN levels differed in VASP by 0.02 eV (2% of the gap), and 11 lay on average 0.57 eV over the RPA's, HSE06's 0.36 over, DD-PBE0's 0.04 under and HISS's 0.06 over (19, 12, 1 and 2% of G₀W₀'s gap). The correction for images puts its whole charge at the H, which by a model of two point charges lowers its level by about 0.02 eV.", "lab_check": "We found no measured thermodynamic level or formation energy of this defect in an amorphous film, so those and their trends with composition are unchecked. r²SCAN and HSE06 make H a shallow donor in crystalline ZnO, In₂O₃ and β-Ga₂O₃, as H or muonium is observed to be, while DD-PBE0 and HISS put its (+1/−1) level 0.3 eV under β-Ga₂O₃'s conduction edge. In dense amorphous InGaZnO₄ each method makes the lowest H⁺ stabler than the lowest H⁻ up to the conduction edge, in all eight cells, and in HSE06 no neutral atom was stable at any of 58 sites, as measured carriers and muons imply. A hydroxyl beside two trapped electrons, which was searched after that check, is stabler than the cell's lowest H⁺ at the edge in one of them in DD-PBE0 and HISS, and in none in r²SCAN or HSE06. With no bar set, H⁻'s filled level there (at the 50 or so sites where it stood out from the valence band) was on average 27% shallower in HSE06 than a measured state that grows with H but may be OH's, and 3 to 6% deeper in HISS and DD-PBE0. Five of hydrogen's harmonic wavenumbers in crystalline ZnO and In₂O₃ were 5.3% from measured ones in r²SCAN (root mean square, with the stretches' anharmonicity taken out), which just misses our bar of 5%. HSE06's gap of amorphous InGaZnO₄ is 21% under measured ones, and DD-PBE0's and HISS's are 8 to 9% over.", "cell": {"name": "cell 8", "atoms": "Ga60 Zn12 O102", "side_Å": 12.8, "film's_density_g/cm³": 5.2, "defects_per_cm³": "5e+20"}, "table_in_r²SCAN": {"columns": "the O and its metals; and at its lowest minimum, H's distances to that O and to the next in Å, the furthest move of an atom of the film in Å, and the energy. Energies are in eV, over the table's lowest.", "rows": ["72 Ga3 0.975 2.48 0.2 1.38", "73 Ga3 0.971 2.37 1.0 0.60", "74 Ga3 0.975 2.28 0.7 0.45", "75 Ga3 0.977 2.15 0.4 0.92", "76 Ga3 1.001 1.70 0.5 0.62", "77 Ga2Zn 0.968 2.27 0.9 0.42", "78 Ga3 0.970 2.06 0.7 0.81", "79 Ga3 1.007 1.70 0.3 0.80", "80 Ga2Zn 0.997 1.71 1.2 0.26", "81 Ga2Zn 0.989 1.74 0.4 0.47", "82 Ga3 0.994 1.76 0.8 1.09", "83 Ga3 0.970 2.01 0.2 1.03", "84 Ga3 1.004 1.59 0.6 0.88", "85 Ga2Zn 1.023 1.58 0.8 1.02", "86 Ga3 0.986 1.92 0.6 0.80", "87 Ga2Zn 0.976 2.12 0.6 0.71", "88 Ga2Zn 0.981 2.15 0.4 0.99", "89 Ga2Zn 1.008 1.66 0.7 0.72", "90 Ga3 0.973 2.56 0.8 0.76", "91 Ga3 0.987 2.09 0.9 1.05", "92 Ga2Zn 0.992 1.90 0.4 0.55", "93 Ga3 0.975 1.91 0.7 0.48", "94 Ga3 1.010 1.71 0.6 1.06", "95 Ga3Zn 0.998 1.67 0.8 0.85", "96 Ga3 0.969 2.30 0.8 1.16", "97 Ga3 0.987 1.96 0.3 1.59", "98 Ga2Zn 0.996 1.83 0.3 0.51", "99 Ga3 0.975 2.06 0.4 1.66", "100 Ga3 0.970 2.34 0.7 1.04", "101 Ga3 0.973 2.30 1.0 0.86", "102 Ga2Zn 0.975 2.38 0.4 0.69", "104 Ga3 0.971 2.56 0.2 1.14", "105 Ga2 1.005 1.73 0.7 0.40", "106 Ga3Zn 0.983 1.70 0.7 1.12", "107 Ga3 0.973 1.99 0.4 0.65", "108 Ga2Zn 0.974 2.10 0.7 0.67", "109 Ga2Zn 0.980 1.95 0.3 0.72", "110 Ga3 1.006 1.69 0.7 0.41", "111 Ga2Zn2 0.987 1.79 0.9 0.76", "112 Ga2Zn 0.980 2.06 0.3 0.28", "113 Ga2Zn2 0.993 1.69 0.7 1.12", "114 Ga3 0.980 2.17 0.2 0.62", "115 Ga3 1.054 1.45 1.0 0.67", "116 Ga2Zn2 0.998 1.78 0.8 1.64", "117 Ga3 0.989 2.01 0.4 1.05", "118 Ga4 0.979 2.00 0.4 1.39", "119 Ga2Zn 0.990 1.74 0.3 0.42", "120 Ga3 0.986 1.86 0.3 0.92", "121 Ga2Zn 0.973 2.20 0.2 0.42", "122 Ga3 0.991 2.15 0.5 1.41", "123 Ga2 0.985 1.78 0.3 0.45", "124 Ga2Zn 0.974 2.28 1.6 0.46", "125 Ga4 0.960 2.37 1.1 1.37", "126 Ga2Zn 0.983 1.69 1.3 0.37", "127 Ga3 0.989 2.02 0.4 1.48", "128 Ga3 1.026 1.66 0.8 0.85", "129 Ga3 0.964 2.46 0.7 0.49", "130 Ga2Zn 0.973 2.28 0.7 0.19", "131 Ga3 0.974 2.14 0.3 0.99", "132 Ga3 1.016 1.55 0.7 1.01", "133 Ga3 0.977 2.08 0.9 1.55", "134 Ga3 0.994 1.74 0.9 1.09", "135 Ga3Zn 0.971 2.46 0.8 0.74", "136 Ga3 0.980 2.25 0.2 0.90", "137 Ga3 0.975 2.81 0.3 1.66", "138 Ga4 1.090 1.31 0.7 0.60", "139 Ga2Zn 0.981 2.19 0.2 0.80", "140 Ga3 0.983 1.88 0.5 0.54", "141 Ga3 0.976 2.30 0.2 1.29", "142 Ga2Zn 1.044 1.50 0.3 0.61", "143 Ga2Zn2 0.975 2.00 0.7 0.99", "144 Ga3 0.986 1.99 0.2 0.69", "145 Ga3 0.998 1.69 0.4 0.95", "146 Ga2Zn 0.994 1.73 0.5 0.37", "147 Ga4 1.027 1.52 0.4 1.99", "148 Ga2Zn 1.033 1.47 1.4 0.00", "149 Ga2Zn 0.977 2.18 0.8 0.79", "150 Ga3Zn 0.984 1.71 1.1 0.77", "151 Ga3 0.974 1.96 0.5 0.38", "152 Ga2Zn 1.021 1.61 1.3 0.56", "153 Ga3 0.980 1.91 1.1 0.38", "154 Ga2Zn 0.988 1.76 0.3 0.59", "155 Ga3 1.003 1.64 0.3 0.90", "156 Ga2Zn 0.974 2.20 0.7 1.24", "157 Ga3 0.997 1.95 0.3 1.27", "158 Ga2Zn 1.016 1.63 0.6 1.17", "159 Ga2Zn 0.971 2.16 0.8 0.39", "160 Ga2Zn2 1.080 1.34 0.5 0.86", "161 Ga2Zn 0.983 1.98 0.8 0.87", "162 Ga2Zn 0.966 2.46 0.8 0.32", "163 Ga2Zn2 1.016 1.54 0.7 0.91", "164 Ga2Zn 1.029 1.57 0.6 0.80", "165 Ga2Zn2 0.973 2.06 0.7 1.09", "166 Ga3 1.009 1.55 0.7 0.71", "167 Ga3 0.976 2.32 0.5 0.58", "168 Ga4 0.997 1.64 0.3 0.82", "169 Ga3 0.968 2.16 0.2 1.60", "170 Ga3 0.995 1.73 1.2 0.39", "171 Ga2Zn 0.983 1.69 0.5 1.18", "172 Ga3 0.982 2.24 0.5 1.46", "173 Ga3 0.995 1.71 0.6 0.57"], "mean_eV": 0.84, "standard_deviation_eV": 0.38, "mean_by_metals_eV": {"Ga2Zn": "0.61 at 32 sites", "Ga3Zn": "0.87 at 4 sites", "Ga3": "0.93 at 51 sites", "Ga2Zn2": "1.05 at 7 sites", "Ga4": "1.23 at 5 sites"}}, "O_on_which_no_minimum_was_kept": {"Ga2Zn": 1}, "cell's_gap_eV": {"r²SCAN": 2.38, "HSE06": 3.63, "DD-PBE0": 4.95, "HISS": 4.63, "HSE06, relaxed": 3.66}, "lowest_at_charge_+1": [{"site": "O 148 (Ga2Zn)", "its_metals_in_the_perfect_film_(and_how_many_O_each_has)": "Ga at 1.88 Å (4 O), Ga at 1.98 Å (4 O), Zn at 2.00 Å (4 O)", "hydrogen_is": "a hydroxyl", "hydrogen": [{"nearest_O_Å": 1.033, "next_O_Å": 1.47, "between_those_O_Å": 2.5, "nearest_O's_metals": "Ga at 1.90 Å (4 O), Zn at 1.97 Å (4 O)", "Bader_charge_e": 0.64}], "H's_wavenumbers_cm⁻¹": [2449, 1375, 1063], "film's_change": {"furthest_move": "Zn by 1.40 Å", "move_over_0.5_Å": "1 Zn, 5 O and 1 Ga", "bonds_broken": "3 Ga–O and 2 Zn–O", "bonds_made": "2 Zn–O"}, "atoms_within_3.5_Å_xyz": "H 0.00 0.00 0.00; O -0.67 0.12 0.78; O 0.85 -0.13 -1.19; Ga -1.60 1.68 0.22; Zn 0.30 -0.95 2.11; Ga -0.06 -0.90 -2.58; Ga 2.48 0.61 -1.48; O -1.67 1.99 -1.57; O 2.27 -0.55 1.97; O -1.22 -2.27 -1.92; O -0.63 3.11 0.83; O 0.51 -2.91 1.59", "formation_energy_eV": {"r²SCAN": -0.36, "HSE06": -0.18, "DD-PBE0": 0.35, "HISS": 0.15, "HSE06, relaxed": -0.16}}, {"site": "O 148 (Ga2Zn)", "its_metals_in_the_perfect_film_(and_how_many_O_each_has)": "Ga at 1.88 Å (4 O), Ga at 1.98 Å (4 O), Zn at 2.00 Å (4 O)", "hydrogen_is": "a hydroxyl", "hydrogen": [{"nearest_O_Å": 1.034, "next_O_Å": 1.47, "between_those_O_Å": 2.5, "nearest_O's_metals": "Ga at 1.89 Å (4 O), Zn at 1.96 Å (4 O)", "Bader_charge_e": 0.64}], "H's_wavenumbers_cm⁻¹": [2430, 1388, 1064], "film's_change": {"furthest_move": "Zn by 1.26 Å", "move_over_0.5_Å": "1 Zn, 1 Ga and 2 O", "bonds_broken": "2 Ga–O and 2 Zn–O", "bonds_made": "1 Zn–O"}, "atoms_within_3.5_Å_xyz": "H 0.00 0.00 0.00; O -0.65 0.13 0.79; O 0.88 -0.18 -1.16; Zn 0.42 -0.92 2.06; Ga -1.56 1.70 0.27; Ga -0.10 -0.90 -2.54; Ga 2.48 0.63 -1.38; O -1.66 1.98 -1.52; O 2.37 -0.50 1.90; O -1.24 -2.27 -1.85; O -0.63 3.13 0.93; O 0.53 -2.89 1.60", "formation_energy_eV": {"r²SCAN": -0.25, "HSE06": -0.11, "DD-PBE0": 0.37, "HISS": 0.12, "HSE06, relaxed": -0.09}}], "lowest_H⁻_at_charge_−1,_from_157_starts": [{"hydrogen_is": "H on metal", "hydrogen": [{"nearest_O_Å": 2.529, "its_metals": "Zn at 1.68 Å (4 O), Ga at 1.73 Å (5 O)", "Bader_charge_e": -0.46}], "H's_wavenumbers_cm⁻¹": [1464, 1327, 691], "film's_change": {"furthest_move": "O by 0.37 Å"}, "atoms_within_3.5_Å_xyz": "H 0.00 0.00 0.00; Zn 0.10 -0.37 1.64; Ga -0.38 -1.45 -0.85; O -0.76 -2.24 0.90; O 0.14 2.53 0.15; O 0.36 -0.54 -2.48; O 2.60 0.41 -0.48; O -2.32 -1.09 -0.78; O 1.46 -2.15 -0.83; Zn 1.55 2.05 -1.18; O 1.47 0.92 2.25; O -1.59 0.23 2.57; Ga 2.34 -0.81 -1.83; Ga -1.56 2.64 -0.58; Ga 0.74 2.57 1.89; Ga -2.67 -2.10 0.81", "formation_energy_eV": {"r²SCAN": 0.5, "HSE06": 0.32, "DD-PBE0": -0.24, "HISS": -0.07, "HSE06, relaxed": 0.3}}, {"hydrogen_is": "H on metal", "hydrogen": [{"nearest_O_Å": 2.454, "its_metals": "Ga at 1.58 Å (3 O), Zn at 1.85 Å (4 O)", "Bader_charge_e": -0.42}], "H's_wavenumbers_cm⁻¹": [1876, 839, 696], "film's_change": {"furthest_move": "Ga by 1.22 Å", "move_over_0.5_Å": "1 Ga and 1 O", "bonds_broken": "3 Ga–O", "bonds_made": "1 Zn–O"}, "atoms_within_3.5_Å_xyz": "H 0.00 0.00 0.00; Ga 0.23 1.56 0.18; Zn 0.48 -1.24 -1.29; O -1.40 -0.59 -1.93; O 2.41 -0.92 -0.43; O -0.67 1.86 1.76; O 2.05 1.85 0.25; O -0.55 2.43 -1.27; Ga -1.73 1.23 -2.08; O 0.52 -2.32 1.80; O -1.95 -1.01 2.01; Ga 3.13 0.39 0.62; Ga -2.04 0.81 2.38; O 0.55 -3.16 -0.80; O 1.02 -0.64 -3.17", "formation_energy_eV": {"r²SCAN": 0.51, "HSE06": 0.33, "DD-PBE0": -0.22, "HISS": -0.09, "HSE06, relaxed": 0.31}}], "level_(+1/−1)_with_H⁻_alone_at_−1,_from_the_conduction_edge_eV": {"r²SCAN": 0.43, "HSE06": 0.25, "DD-PBE0": -0.29, "HISS": -0.1, "HSE06, relaxed": 0.23}, "methods_agree_on_its_sign": false, "lowest_hydroxyls_beside_two_trapped_electrons_at_charge_−1,_from_349_starts": [{"hydrogen_is": "a hydroxyl", "hydrogen": [{"nearest_O_Å": 1.019, "next_O_Å": 1.48, "between_those_O_Å": 2.49, "nearest_O's_metals": "Ga at 1.94 Å (3 O), Ga at 2.03 Å (6 O), Zn at 2.10 Å (5 O)", "Bader_charge_e": 0.64}], "trapped_electrons": {"of_the_highest_filled_level": "Ga with 3 O has 20% (and gains 0.66 e), Ga with 3 O has 19% (and gains 0.59 e)", "closest_of_those_metals": "Ga–Ga at 2.41 Å, against 3.20 in the perfect film"}, "H's_wavenumbers_cm⁻¹": [2634, 1216, 1103], "film's_change": {"furthest_move": "O by 1.97 Å", "move_over_0.5_Å": "3 O, 1 Zn and 1 Ga", "bonds_broken": "3 Ga–O and 2 Zn–O", "bonds_made": "2 Ga–O and 2 Zn–O"}, "atoms_within_3.5_Å_xyz": "H 0.00 0.00 0.00; O 0.25 -0.99 -0.02; O -0.30 1.42 0.32; Zn -0.20 -1.53 1.96; Ga 1.97 -1.38 -0.84; Ga 0.35 1.47 2.06; Ga -1.99 1.56 -0.42; O 1.12 -0.17 2.46; Ga -0.71 -2.60 -0.76; Zn 1.49 1.75 -1.78; O -0.56 -1.69 -2.45; O -0.09 1.47 -2.69; O 1.97 -0.34 -2.55; O 2.77 1.75 -0.42; O -2.61 -2.17 -0.53; O -2.95 0.63 -1.66; O 1.23 -3.12 -0.81; O -1.95 -0.93 2.74", "formation_energy_eV": {"r²SCAN": 0.35, "HSE06": 0.15, "DD-PBE0": -0.34, "HISS": -0.13, "HSE06, relaxed": 0.12}}, {"hydrogen_is": "a hydroxyl", "hydrogen": [{"nearest_O_Å": 1.001, "next_O_Å": 1.61, "between_those_O_Å": 2.57, "nearest_O's_metals": "Ga at 1.90 Å (4 O), Ga at 2.01 Å (5 O)", "Bader_charge_e": 0.63}], "trapped_electrons": {"of_the_highest_filled_level": "Ga with 3 O has 27% (and gains 0.83 e), Zn with 3 O has 22% (and gains 0.40 e)", "closest_of_those_metals": "Ga–Zn at 2.43 Å, against 4.38 in the perfect film"}, "H's_wavenumbers_cm⁻¹": [2983, 1246, 924], "film's_change": {"furthest_move": "Ga by 1.56 Å", "move_over_0.5_Å": "1 Ga, 1 Zn and 2 O", "bonds_broken": "4 Ga–O and 2 Zn–O", "bonds_made": "2 Zn–O"}, "atoms_within_3.5_Å_xyz": "H 0.00 0.00 0.00; O -0.97 0.07 0.22; O 1.34 0.05 -0.89; Ga -1.26 1.95 0.26; Ga 0.39 -0.64 -2.30; Ga -2.19 -1.30 -0.61; Zn 1.06 -0.61 2.36; O -0.78 -2.00 -1.64; O -1.18 2.36 -1.47; Ga 0.74 1.79 2.45; O 0.02 3.00 1.07; Ga 2.95 0.86 -1.09; O 1.06 -2.58 1.85; O -3.00 -0.13 -1.79", "formation_energy_eV": {"r²SCAN": 0.52, "HSE06": 0.24, "DD-PBE0": -0.31, "HISS": -0.17, "HSE06, relaxed": 0.22}}, {"hydrogen_is": "a hydroxyl", "hydrogen": [{"nearest_O_Å": 0.977, "next_O_Å": 1.81, "between_those_O_Å": 2.75, "nearest_O's_metals": "Ga at 1.91 Å (5 O), Zn at 1.91 Å (4 O)", "Bader_charge_e": 0.61}], "trapped_electrons": {"of_the_highest_filled_level": "Ga with 3 O has 25% (and gains 0.85 e), Ga with 4 O has 14% (and gains 0.40 e)", "closest_of_those_metals": "Ga–Ga at 2.47 Å, against 4.77 in the perfect film"}, "H's_wavenumbers_cm⁻¹": [3478, 1183, 598], "film's_change": {"furthest_move": "Ga by 1.42 Å", "move_over_0.5_Å": "2 Ga and 2 O", "bonds_broken": "2 Ga–O and 1 Zn–O", "bonds_made": "1 Zn–O"}, "atoms_within_3.5_Å_xyz": "H 0.00 0.00 0.00; O 0.14 -0.95 0.20; O 0.31 1.78 -0.11; Ga 1.86 -0.81 1.01; Zn -1.44 -1.92 -0.24; O -1.68 0.19 -1.83; Ga -1.49 1.93 -0.75; O 1.40 0.46 2.31; O -2.36 1.42 0.87; O 2.86 -0.04 -0.38; O 0.96 -1.40 -2.53; Ga 1.52 2.34 -1.36; Zn -0.16 0.20 -3.15; Zn 0.62 2.66 1.65; O 1.53 1.17 -2.76; Ga 2.59 -0.70 -2.12", "formation_energy_eV": {"r²SCAN": 0.58, "HSE06": 0.35, "DD-PBE0": -0.12, "HISS": 0.19, "HSE06, relaxed": 0.32}}], "that_level_with_the_lower_of_H⁻_and_a_hydroxyl_beside_two_trapped_electrons_eV": {"r²SCAN": 0.35, "HSE06": 0.16, "DD-PBE0": -0.34, "HISS": -0.14, "HSE06, relaxed": 0.14}, "methods_agree_on_that_one's_sign": false, "notes": ["The defect was undone at 48 minima of charge +1, and the film gained under 0.05 eV at each."], "run_times": ["rough r²SCAN relaxations of a search, in our DFT code, 173 runs (174 to 175 atoms): 65 to 3,392 s each on 4 vCPUs (AMD EPYC, Intel Xeon).", "r²SCAN single points at the search's sites, with the search for lower states, in our DFT code, 5 runs (175 atoms): 41 to 112 s each on one H100.", "r²SCAN relaxation and single point, in our DFT code, 14 runs (174 to 175 atoms): 141 to 629 s each on 8 vCPUs (AMD EPYC, AMD EPYC 9755, Intel Xeon).", "single points in HSE06, DD-PBE0, HISS, with the search for lower states, in our DFT code, 24 runs (174 to 175 atoms): 38 to 68 s each on one H100.", "HSE06 relaxation and single point, in our DFT code, 12 runs (174 to 175 atoms): 23 to 43 s each on one H100.", "single points in r²SCAN, HSE06, DD-PBE0, HISS, with the search for lower states, in our DFT code (174 atoms): 127 s on one H100.", "single points in HSE06, with the search for lower states, in our DFT code (174 atoms): 49 s on one H100.", "the whole cell's rough r²SCAN force constants, by finite differences, in our DFT code, 18 runs (175 atoms): 124 to 197 s each on one H100.", "r²SCAN saddle search and single point, in our DFT code, 12 runs (175 atoms): 211 to 799 s each on 8 vCPUs (AMD EPYC, Intel Xeon).", "HSE06 saddle search and single point, in our DFT code, 11 runs (175 atoms): 25 to 38 s each on one H100.", "the molecule H₂ in each method, in our DFT code (2 atoms): 41 s on one H200.", "r²SCAN force constants by finite differences, in our DFT code, 11 runs (175 atoms): 174 to 1,191 s each on 8 vCPUs (AMD EPYC, AMD EPYC 9755, Intel Xeon)."]}